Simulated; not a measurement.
{"material": "amorphous SiO₂/largely crystalline HfO₂ with an oxide layer of Yb", "family": "dipole layers between amorphous silica and largely crystalline hafnia", "design": {"dopant": "Yb", "codopant": null, "share": 50}, "added_cations_1e14_per_cm2": {"Yb": 7.26}, "method": "Learned potentials made this structure. NEP89 quenched the two films, and PET-MAD relaxed them, and then, with every mass set to 25 u, melted the middle of the stack at 5000 K, held it at 3200 K for 4.5 ps, cooled it to 1400 K in 9 ps and then to 100 K, and relaxed it. r²SCAN in VASP at 420 eV (PAW, Γ point, dipole correction) then relaxed it for up to 12 steps, towards 0.12 eV/Å. Atoms tagged 0 stayed where the potentials put them, and those tagged 2 moved as one body. A threshold shift is the vacuum step of a blank, which is the same stack with a layer of HfO₂, less this stack's. The learned potential is poor for open 4f shells, so it melted Lu in place of Yb, and only the DFT relaxation tells the two apart. There Yb is trivalent, with its 4f electrons held in the core, so their levels are left out of the gap. Our DFT code has no PAW file of Eu, Gd or Yb with 4f in the core, so VASP calculated these cells. The undoped ones are our DFT code's.", "check_against_measurements": "This method missed its check: for six elements, differences between mean shifts were 0.32 V off, where 0.25 was allowed and predicting no change gives 0.44. That supports a large change's direction, and not its size. The other quantities are unchecked. No measured shift was compared for Yb.", "limits": "There is no silicon channel, gate metal or fixed charge, and the layer was put at the interface by hand. The potentials have no explicit long-range electrostatics. PET-MAD's energies favour large dipoles more than r²SCAN's do, so it probably exaggerates differences between layers. The slab's free faces can set its gap. The melt's height is fixed by an assumed volume for each oxide, which the added thickness mostly repeats.", "note": "This is one small glass. Its step scatters from glass to glass by 0.6 to 1.2 V, depending on the layer, so only the mean of many is a prediction. A state's shares are of its weight inside VASP's PAW spheres, and another division would give other shares.", "zero_of_the_shifts": "The blank only adds HfO₂ to HfO₂, which should shift nothing, yet its vacuum step lies 0.26 ± 0.05 V from that of the stack with no layer, for an unknown cause. So the zero of these shifts is unsure by about that much, and those from the blank were mostly more negative than the measured ones.", "threshold_shift_of_all_cells_V": {"mean": -0.272, "standard_error": 0.088, "cells": 127, "mean_from_the_stack_with_no_layer": -0.004}, "r2SCAN": {"vacuum_step_hafnia_less_silica_eV": -1.831, "slab_gap_eV": 3.492, "highest_filled_state_shares": {"O": 0.88, "Si": 0.01, "Hf": 0.0, "Yb": 0.11}, "lowest_empty_state_shares": {"O": 0.16, "Si": 0.0, "Hf": 0.83, "Yb": 0.01}, "threshold_shift_V": 0.554, "largest_force_left_eV_per_angstrom": 0.297, "dopants": {"Yb": {"effective_coordination_number": 5.17, "oxygen_bond_angstrom": 2.185, "share_of_its_oxygens_on_Si": 0.34, "share_of_its_oxygens_on_Hf": 0.77}}, "Si_O_Si_bridges": 42, "oxygens_on_one_Si": 12, "O_O_bonds": 0}, "structure_from_the_learned_potentials": {"cell_angstrom": [10.5, 10.5, 29.0], "elements": "O O O O O O Si O Si Si Si O O O O O Si Si Si O O O O O O Si Si Si O O O Si O O O O Si O O O O Si O O O O Si Si O O Si Si O O Si O O O O O Si Si Si Si O O O Si O O O Si O O Hf O O Hf Hf Hf O O O Hf O O O O Hf O O O Hf O O Hf O O O O Hf O Hf O O Hf O O O O O O Hf Hf Hf O Hf Hf O O O Hf Hf O Hf O O O Hf O Hf O O O O O O O O Hf Hf O O Hf Yb Yb O O O Yb O Yb O O Yb O O O Yb O Yb Yb O O", "tags": "01000110010010111010110110011101111010000110111101110000110000011010101022221112112112212212212122211122122221112211111112221112121121212122221111111111111111111111", "positions_angstrom": [[2.609, 7.785, 8.215], [6.781, 8.536, 15.2], [5.663, 5.964, 8.432], [4.306, 8.141, 6.266], [8.296, 1.01, 6.103], [5.867, 9.493, 17.545], [9.414, 2.144, 10.925], [8.242, 5.737, 7.427], [5.286, 4.387, 8.366], [8.76, 6.284, 13.936], [10.488, 8.053, 6.38], [6.395, 3.799, 7.356], [0.178, 1.188, 10.586], [2.153, 3.563, 5.646], [5.248, 3.709, 9.889], [9.32, 9.55, 10.072], [2.254, 4.157, 11.549], [8.825, 5.439, 5.94], [9.904, 7.14, 9.358], [3.838, 4.085, 7.704], [4.672, 1.179, 10.01], [3.14, 5.432, 11.599], [0.274, 1.742, 5.936], [5.435, 2.11, 12.331], [10.208, 3.279, 14.896], [6.728, 1.001, 6.433], [0.624, 3.317, 6.181], [10.235, 3.742, 13.334], [5.458, 8.862, 12.964], [8.056, 1.293, 10.797], [6.477, 1.127, 8.061], [5.688, 0.236, 9.185], [1.293, 3.897, 12.873], [6.609, 9.881, 10.237], [3.267, 2.822, 11.656], [6.797, 8.0, 7.451], [0.174, 4.1, 9.228], [1.538, 8.068, 5.863], [9.853, 0.628, 8.131], [2.889, 5.972, 6.191], [6.051, 10.086, 6.01], [1.02, 7.342, 14.588], [1.447, 9.858, 9.259], [4.785, 4.361, 5.287], [3.178, 8.39, 10.71], [1.422, 3.869, 10.21], [2.02, 8.353, 9.648], [0.022, 0.016, 9.471], [9.567, 6.902, 5.642], [9.391, 3.299, 9.817], [8.064, 10.147, 10.907], [6.15, 7.704, 13.909], [9.976, 4.324, 5.611], [4.895, 9.647, 8.331], [7.15, 6.618, 8.244], [6.222, 2.207, 5.45], [9.411, 5.098, 13.05], [0.647, 7.627, 10.332], [7.487, 4.775, 5.177], [0.604, 3.731, 7.735], [3.409, 4.463, 6.17], [5.507, 8.925, 7.013], [6.265, 3.812, 5.736], [4.742, 2.521, 10.905], [2.067, 7.582, 13.476], [0.049, 7.833, 8.032], [8.117, 9.843, 12.482], [2.859, 7.511, 6.631], [10.211, 5.588, 9.26], [9.984, 9.557, 6.032], [2.204, 0.877, 14.408], [9.77, 0.587, 6.524], [8.803, 3.824, 21.808], [1.81, 9.076, 21.815], [7.054, 10.489, 22.294], [3.554, 1.43, 23.823], [7.367, 5.373, 20.203], [3.606, 2.129, 13.871], [1.655, 1.277, 19.104], [5.305, 2.576, 23.396], [8.647, 8.942, 18.786], [7.594, 0.716, 14.863], [3.559, 9.121, 23.774], [1.392, 0.075, 16.002], [1.435, 5.051, 17.868], [1.807, 6.354, 22.006], [7.056, 6.68, 23.818], [1.34, 1.841, 17.132], [7.055, 5.239, 22.292], [1.806, 3.826, 21.811], [8.831, 3.695, 17.548], [5.308, 3.822, 21.81], [3.555, 10.488, 22.297], [6.897, 10.409, 20.279], [8.805, 9.073, 21.812], [7.293, 8.08, 17.272], [0.057, 6.68, 23.82], [5.304, 1.102, 22.008], [7.056, 1.431, 23.818], [5.076, 6.556, 13.98], [8.775, 2.027, 15.96], [8.215, 7.131, 9.452], [8.804, 2.577, 23.394], [3.557, 3.871, 23.768], [5.163, 1.171, 18.615], [1.808, 7.825, 23.398], [1.806, 1.103, 22.007], [0.055, 1.431, 23.821], [3.557, 6.678, 23.819], [6.113, 6.426, 17.218], [6.604, 7.816, 19.528], [3.509, 5.233, 20.186], [0.056, 10.49, 22.296], [3.556, 5.239, 22.292], [8.639, 7.317, 19.906], [8.65, 6.303, 18.163], [5.418, 2.764, 19.706], [1.779, 4.339, 19.662], [5.72, 4.114, 18.357], [3.351, 10.426, 20.17], [3.288, 3.507, 15.114], [5.306, 7.826, 23.394], [1.806, 2.576, 23.396], [0.055, 9.122, 23.772], [5.242, 9.602, 19.47], [1.861, 9.963, 18.012], [9.95, 7.464, 13.97], [8.805, 1.1, 22.006], [1.987, 8.776, 19.688], [5.304, 9.074, 21.809], [7.23, 4.75, 16.817], [3.018, 2.704, 19.468], [5.306, 6.351, 22.004], [10.398, 5.185, 20.233], [7.053, 9.122, 23.768], [0.171, 2.675, 19.525], [7.056, 3.873, 23.77], [3.805, 7.972, 19.312], [0.053, 3.873, 23.767], [0.055, 5.241, 22.293], [8.806, 7.826, 23.397], [8.806, 6.352, 22.006], [0.328, 10.49, 20.13], [8.872, 3.912, 19.588], [5.249, 6.189, 19.237], [8.82, 9.365, 14.588], [7.436, 2.515, 19.864], [7.57, 7.113, 13.235], [0.411, 7.614, 19.342], [1.5, 3.923, 16.075], [1.139, 8.507, 15.758], [6.02, 0.973, 16.62], [9.066, 8.246, 16.363], [4.889, 0.965, 14.796], [8.716, 0.468, 19.429], [6.931, 3.001, 15.907], [8.257, 5.667, 15.345], [8.132, 0.981, 17.479], [3.73, 7.277, 12.383], [0.925, 5.964, 15.447], [6.254, 0.326, 13.237], [0.06, 6.967, 17.298], [9.509, 2.6, 12.465], [10.064, 0.416, 15.454]]}, "structure_after_r2SCAN": {"cell_angstrom": [10.5, 10.5, 29.0], "elements": "O O O O O O Si O Si Si Si O O O O O Si Si Si O O O O O O Si Si Si O O O Si O O O O Si O O O O Si O O O O Si Si O O Si Si O O Si O O O O O Si Si Si Si O O O Si O O O Si O O Hf O O Hf Hf Hf O O O Hf O O O O Hf O O O Hf O O Hf O O O O Hf O Hf O O Hf O O O O O O Hf Hf Hf O Hf Hf O O O Hf Hf O Hf O O O Hf O Hf O O O O O O O O Hf Hf O O Hf Yb Yb O O O Yb O Yb O O Yb O O O Yb O Yb Yb O O", "tags": "01000110010010111010110110011101111010000110111101110000110000011010101022221112112112212212212122211122122221112211111112221112121121212122221111111111111111111111", "positions_angstrom": [[2.609, 7.785, 8.215], [6.916, 8.943, 14.928], [5.663, 5.964, 8.432], [4.306, 8.141, 6.266], [8.296, 1.01, 6.103], [5.992, 10.041, 17.348], [9.468, 2.238, 10.942], [8.242, 5.737, 7.427], [5.286, 4.387, 8.366], [8.867, 6.62, 13.732], [10.488, 8.053, 6.38], [6.395, 3.799, 7.356], [0.201, 1.236, 10.606], [2.153, 3.563, 5.646], [5.304, 3.729, 9.875], [9.327, 9.615, 10.109], [2.366, 4.33, 11.464], [8.825, 5.439, 5.94], [9.91, 7.174, 9.368], [3.838, 4.085, 7.704], [4.667, 1.211, 10.007], [3.301, 5.576, 11.471], [0.274, 1.742, 5.936], [5.493, 2.195, 12.304], [10.323, 3.713, 14.812], [6.728, 1.001, 6.433], [0.624, 3.317, 6.181], [10.343, 4.053, 13.221], [5.49, 9.01, 12.778], [8.096, 1.404, 10.837], [6.477, 1.127, 8.061], [5.676, 0.251, 9.182], [1.41, 4.193, 12.809], [6.641, 9.965, 10.235], [3.336, 2.963, 11.634], [6.797, 8.0, 7.451], [0.22, 4.156, 9.214], [1.538, 8.068, 5.863], [9.853, 0.628, 8.131], [2.889, 5.972, 6.191], [6.051, 10.086, 6.01], [1.088, 7.78, 14.365], [1.446, 9.895, 9.241], [4.785, 4.361, 5.287], [3.237, 8.493, 10.638], [1.501, 3.967, 10.169], [2.034, 8.399, 9.628], [0.031, 0.062, 9.482], [9.567, 6.902, 5.642], [9.444, 3.354, 9.805], [8.076, 10.255, 10.917], [6.269, 7.935, 13.758], [9.976, 4.324, 5.611], [4.895, 9.647, 8.331], [7.15, 6.618, 8.244], [6.222, 2.207, 5.45], [9.533, 5.405, 12.888], [0.662, 7.68, 10.333], [7.487, 4.775, 5.177], [0.604, 3.731, 7.735], [3.409, 4.463, 6.17], [5.507, 8.925, 7.013], [6.265, 3.812, 5.736], [4.783, 2.561, 10.882], [2.172, 7.955, 13.279], [0.049, 7.833, 8.032], [8.145, 9.996, 12.498], [2.859, 7.511, 6.631], [10.238, 5.632, 9.255], [9.984, 9.557, 6.032], [2.271, 1.259, 14.226], [9.77, 0.587, 6.524], [8.875, 4.424, 21.573], [1.882, 9.675, 21.58], [7.125, 11.088, 22.058], [3.625, 2.029, 23.587], [7.426, 5.94, 19.992], [3.749, 2.431, 13.786], [1.782, 1.83, 18.906], [5.377, 3.176, 23.161], [8.716, 9.452, 18.594], [7.698, 1.115, 14.78], [3.63, 9.72, 23.538], [1.495, 0.553, 15.859], [1.518, 5.531, 17.65], [1.878, 6.953, 21.77], [7.128, 7.279, 23.582], [1.525, 2.359, 16.945], [7.127, 5.838, 22.057], [1.878, 4.425, 21.576], [8.866, 4.21, 17.367], [5.38, 4.422, 21.574], [3.626, 11.088, 22.062], [6.969, 10.968, 20.065], [8.877, 9.673, 21.576], [7.362, 8.583, 17.076], [0.128, 7.279, 23.585], [5.375, 1.701, 21.773], [7.127, 2.03, 23.583], [5.206, 6.79, 13.99], [8.85, 2.502, 15.786], [8.218, 7.147, 9.454], [8.876, 3.176, 23.158], [3.628, 4.471, 23.532], [5.227, 1.702, 18.469], [1.879, 8.424, 23.162], [1.877, 1.703, 21.772], [0.126, 2.031, 23.585], [3.629, 7.277, 23.583], [6.212, 6.936, 17.03], [6.666, 8.355, 19.307], [3.559, 5.83, 19.966], [0.127, 11.09, 22.061], [3.627, 5.838, 22.057], [8.689, 7.828, 19.687], [8.728, 6.806, 17.989], [5.512, 3.299, 19.534], [1.857, 4.889, 19.452], [5.786, 4.624, 18.164], [3.418, 11.002, 19.959], [3.458, 3.83, 15.008], [5.378, 8.425, 23.158], [1.877, 3.176, 23.16], [0.126, 9.721, 23.536], [5.324, 10.14, 19.266], [1.99, 10.49, 17.814], [10.009, 7.844, 13.757], [8.877, 1.7, 21.77], [2.076, 9.319, 19.476], [5.375, 9.673, 21.574], [7.282, 5.234, 16.604], [3.106, 3.272, 19.298], [5.378, 6.95, 21.768], [10.469, 5.753, 20.012], [7.124, 9.722, 23.533], [0.267, 3.232, 19.313], [7.127, 4.472, 23.535], [3.901, 8.547, 19.112], [0.124, 4.472, 23.532], [0.127, 5.84, 22.058], [8.878, 8.425, 23.162], [8.878, 6.952, 21.771], [0.434, 11.044, 19.908], [8.974, 4.436, 19.378], [5.328, 6.724, 19.024], [9.056, 9.826, 14.492], [7.515, 3.079, 19.695], [7.604, 7.286, 13.004], [0.548, 8.151, 19.065], [1.673, 4.404, 15.872], [1.119, 9.031, 15.462], [6.112, 1.558, 16.518], [9.143, 8.69, 16.217], [4.935, 1.219, 14.782], [8.814, 0.95, 19.24], [7.009, 3.484, 15.698], [8.414, 6.093, 15.198], [8.222, 1.551, 17.354], [3.858, 7.437, 12.296], [1.047, 6.432, 15.268], [6.272, 0.418, 13.303], [0.121, 7.378, 17.093], [9.633, 2.828, 12.44], [10.171, 0.939, 15.39]]}, "run_times": ["melt and quench of 2 cells with the learned potential PET-MAD, 64 runs (164 atoms): 2,050 to 5,884 s each on 4 vCPUs (AMD EPYC, Intel Xeon).", "r²SCAN relaxation in VASP, 128 runs (164 atoms): 921 to 14,231 s each on 16 vCPUs (AMD EPYC, Intel Xeon).", "HSE06 single point in VASP, 4 runs (164 atoms): 1,206 to 1,840 s each on 16 vCPUs (AMD EPYC)."]}